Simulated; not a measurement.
{"material": "monolayer α-In₂Se₃ (octahedral In down) on VS₂", "family": "contacts to monolayer semiconductors", "design": {"channel": "octa-down-In2Se3", "contact": "VS2", "face": null}, "system": "monolayer α-In₂Se₃ (octahedral In down) on VS₂", "channel": "α-In₂Se₃ (octahedral In down)", "contact": "VS₂", "contact_structure": "1T", "contact_face": "(0001)", "method": "One unstrained sheet on a slab of the contact, relaxed in r²SCAN+rVV10 by our DFT code, with 0.1 eV of Gaussian smearing, from a structure that the learned potential PET-MAD had chosen and relaxed. The free sheet's HSE06 band edges, with spin–orbit shifts from r²SCAN in VASP, are placed by the electrostatic potential at the sheet's innermost atoms. The values are the cells' weighted mean.", "check_against_measurements": {"summary": "Against published spectra of 18 monolayers on clean conductors (such as those of Bruix et al.), hole barriers were 0.20 eV off (root mean square, and 0.64 at worst), and the change from one channel to another 0.13 eV off, while three monolayer transistors' electron barriers (Xing et al. and Liu et al.) were 0.16 to 0.63 eV under the calculated ones. The change from one contact to another is much less sure: in those spectra it was 0.23 eV off, no better than predicting no change (0.20), and in devices, mostly of thicker flakes that were calculated as one sheet, it was 0.34 eV off against 0.42, a gain that rests on one laboratory's series, with only 5 of 14 large calculated changes measured at half their size or more. One more measured contact gave no result, as its relaxation didn't settle. A later comparison, with one spectrum each of MoSSe, WSSe, PtTe₂, phosphorene, arsenene and PbI₂ (such as that of Sakano et al.), was worse: their hole barriers were 0.38 eV off (0.73 for phosphorene), and a change of channel 0.41 eV, against 0.73 for predicting none. Beyond those, only the dichalcogenides of Mo and W, PtSe₂, InSe and GaSe were compared. The other properties, the metallic compounds and most of the other contacts weren't.", "properties": {"electron barrier": {"bar": "missed, with an error of 0.23 eV in a change of contact in spectra, against 0.20 for predicting no change, though it met the bar in devices and, over all the spectra, for a change of channel", "least_change_taken_as_resolved": "0.45 eV"}, "hole barrier": {"bar": "missed, with an error of 0.23 eV in a change of contact in spectra, against 0.20 for predicting no change, though it met the bar in devices and, over all the spectra, for a change of channel", "least_change_taken_as_resolved": "0.45 eV"}}, "failed": {"a barrier's change between two contacts, against spectra": "an error in a change of 0.23 eV, against a bar of 0.40 and 0.20 for predicting no change, though it beat that against devices"}}, "limits": "This is an ideal, clean and static contact to an undoped sheet, unlike a metal that is evaporated straight onto one. The free sheet's edges are moved rigidly, which leaves out the contact's screening of the gap and the mixing of their states. Barriers read from transistors can be far lower. Only pure Fe, Co and Ni have spin, and no charge density wave is looked for. The sheet can shift one thin slab's work function by up to about 0.3 eV.", "notes": ["its edges are moved with the potential at its middle, so once carriers enter a band that lies on one side, the barriers can be off by about 0.3 eV"], "definitions": "The electron barrier is the sheet's conduction edge less the Fermi level, and the hole barrier the Fermi level less its valence edge. The spacing is between the two facing planes of atoms. The work of separation parts the two without letting either relax.", "free_sheet": {"structure": "α", "lattice_A": [4.028, 4.028], "ionisation_energy_eV": 6.893, "electron_affinity_eV": 5.355}, "values": {"electron_barrier_eV": 0.206, "hole_barrier_eV": 1.332, "work_function_of_slab_underside_eV": 5.681, "vacuum_level_change_on_adding_sheet_eV": -1.449, "rigid_work_of_separation_J_per_m2": 0.269, "spacing_between_outer_planes_A": 3.286}, "cells": [{"contact_thickness": "2 layers", "contact_strains": [-0.0436, -0.0436], "area_A2": 56.2, "weight": 0.112, "values": {"electron_barrier_eV": 0.179, "hole_barrier_eV": 1.359, "work_function_of_slab_underside_eV": 5.582, "vacuum_level_change_on_adding_sheet_eV": -1.376, "rigid_work_of_separation_J_per_m2": 0.268, "spacing_between_outer_planes_A": 3.358}, "largest_force_eV_per_A": 0.004, "structure_from_learned_potential": {"cell_A": [[8.056, 0.0, 0.0], [-4.028, 6.976, 0.0], [0.0, 0.0, 33.276]], "symbols": ["Se", "In", "Se", "In", "Se", "Se", "In", "Se", "In", "Se", "Se", "In", "Se", "In", "Se", "Se", "In", "Se", "In", "Se", "S", "S", "S", "S", "S", "S", "S", "V", "V", "V", "V", "V", "V", "V", "S", "S", "S", "S", "S", "S", "S", "S", "S", "S", "S", "S", "S", "S", "V", "V", "V", "V", "V", "V", "V", "S", "S", "S", "S", "S", "S", "S"], "positions_A": [[0.615, 2.985, 26.269], [0.614, 5.311, 25.032], [0.609, 5.331, 22.52], [2.622, 4.156, 20.866], [0.609, 2.99, 19.565], [-1.396, 6.473, 26.276], [-1.399, 8.797, 25.034], [-1.391, 8.797, 22.52], [0.607, 7.642, 20.796], [-1.419, 6.47, 19.529], [4.643, 2.982, 26.276], [4.642, 5.31, 25.047], [4.639, 5.318, 22.531], [6.646, 4.154, 20.859], [4.63, 3.006, 19.529], [2.627, 6.475, 26.275], [2.627, 8.799, 25.032], [2.612, 8.8, 22.519], [4.635, 7.64, 20.863], [2.634, 6.473, 19.53], [0.004, 0.019, 16.215], [2.869, 1.014, 16.221], [0.569, 3.001, 16.175], [-1.731, 4.983, 16.216], [5.754, 2.003, 16.219], [3.436, 4.003, 16.217], [1.142, 5.988, 16.221], [1.154, 1.338, 14.696], [4.025, 2.34, 14.726], [1.718, 4.337, 14.698], [-0.585, 6.322, 14.727], [-1.163, 3.327, 14.695], [4.598, 5.327, 14.721], [6.327, 0.339, 14.725], [-0.582, 1.667, 13.208], [2.304, 2.672, 13.209], [-0.009, 4.669, 13.209], [-2.302, 6.651, 13.216], [5.167, 3.667, 13.215], [2.876, 5.666, 13.216], [4.598, 0.677, 13.229], [0.0, 0.0, 10.002], [2.877, 0.997, 10.002], [0.575, 2.99, 10.002], [-1.726, 4.983, 10.002], [5.754, 1.993, 10.002], [3.452, 3.986, 10.002], [1.151, 5.98, 10.002], [1.151, 1.329, 8.504], [4.028, 2.326, 8.504], [1.726, 4.319, 8.504], [-0.575, 6.312, 8.504], [-1.151, 3.322, 8.504], [4.603, 5.315, 8.504], [6.33, 0.332, 8.504], [-0.575, 1.661, 7.0], [2.302, 2.658, 7.0], [0.0, 4.651, 7.0], [-2.302, 6.644, 7.0], [5.179, 3.654, 7.0], [2.877, 5.648, 7.0], [4.603, 0.664, 7.0]]}, "structure_after_dft": {"cell_A": [[8.056, 0.0, 0.0], [-4.028, 6.976, 0.0], [0.0, 0.0, 33.276]], "symbols": ["Se", "In", "Se", "In", "Se", "Se", "In", "Se", "In", "Se", "Se", "In", "Se", "In", "Se", "Se", "In", "Se", "In", "Se", "S", "S", "S", "S", "S", "S", "S", "V", "V", "V", "V", "V", "V", "V", "S", "S", "S", "S", "S", "S", "S", "S", "S", "S", "S", "S", "S", "S", "V", "V", "V", "V", "V", "V", "V", "S", "S", "S", "S", "S", "S", "S"], "positions_A": [[0.611, 2.989, 26.226], [0.611, 5.316, 24.988], [0.611, 5.318, 22.479], [2.628, 4.156, 20.805], [0.613, 2.988, 19.502], [-1.403, 6.477, 26.23], [-1.402, 8.802, 24.988], [-1.4, 8.801, 22.479], [0.611, 7.641, 20.79], [-1.403, 6.472, 19.48], [4.638, 2.99, 26.23], [4.638, 5.316, 24.993], [4.64, 5.315, 22.481], [6.649, 4.152, 20.803], [4.635, 2.993, 19.48], [2.624, 6.479, 26.23], [2.623, 8.804, 24.988], [2.623, 8.801, 22.478], [4.641, 7.635, 20.803], [2.628, 6.478, 19.48], [0.009, 0.009, 16.128], [2.879, 1.01, 16.137], [0.573, 2.995, 16.095], [-1.729, 4.978, 16.129], [5.758, 1.99, 16.136], [3.443, 3.997, 16.129], [1.141, 5.984, 16.138], [1.181, 1.335, 14.612], [4.031, 2.341, 14.625], [1.709, 4.352, 14.613], [-0.589, 6.316, 14.625], [-1.17, 3.3, 14.612], [4.602, 5.319, 14.629], [6.337, 0.325, 14.625], [-0.574, 1.658, 13.128], [2.305, 2.669, 13.128], [-0.009, 4.657, 13.128], [-2.3, 6.644, 13.126], [5.171, 3.659, 13.125], [2.879, 5.657, 13.126], [4.602, 0.669, 13.143], [0.0, 0.0, 10.13], [2.877, 0.997, 10.13], [0.575, 2.99, 10.13], [-1.726, 4.983, 10.13], [5.754, 1.993, 10.13], [3.452, 3.986, 10.13], [1.151, 5.98, 10.13], [1.151, 1.329, 8.641], [4.028, 2.326, 8.641], [1.726, 4.319, 8.641], [-0.575, 6.312, 8.641], [-1.151, 3.322, 8.641], [4.603, 5.315, 8.641], [6.33, 0.332, 8.641], [-0.575, 1.661, 7.132], [2.302, 2.658, 7.132], [0.0, 4.651, 7.132], [-2.302, 6.644, 7.132], [5.179, 3.654, 7.132], [2.877, 5.648, 7.132], [4.603, 0.664, 7.132]]}}, {"contact_thickness": "2 layers", "contact_strains": [0.0055, 0.0055], "area_A2": 168.6, "weight": 0.888, "values": {"electron_barrier_eV": 0.21, "hole_barrier_eV": 1.328, "work_function_of_slab_underside_eV": 5.694, "vacuum_level_change_on_adding_sheet_eV": -1.458, "rigid_work_of_separation_J_per_m2": 0.269, "spacing_between_outer_planes_A": 3.277}, "largest_force_eV_per_A": 0.008, "structure_from_learned_potential": {"cell_A": [[0.0, 13.953, 0.0], [-12.083, -6.976, 0.0], [0.0, 0.0, 32.882]], "symbols": ["Se", "In", "Se", "In", "Se", "Se", "In", "Se", "In", "Se", "Se", "In", "Se", "In", "Se", "Se", "In", "Se", "In", "Se", "Se", "In", "Se", "In", "Se", "Se", "In", "Se", "In", "Se", "Se", "In", "Se", "In", "Se", "Se", "In", "Se", "In", "Se", "Se", "In", "Se", "In", "Se", "Se", "In", "Se", "In", "Se", "Se", "In", "Se", "In", "Se", "Se", "In", "Se", "In", "Se", "S", "S", "S", "S", "S", "S", "S", "S", "S", "S", "S", "S", "S", "S", "S", "S", "S", "S", "S", "V", "V", "V", "V", "V", "V", "V", "V", "V", "V", "V", "V", "V", "V", "V", "V", "V", "V", "V", "S", "S", "S", "S", "S", "S", "S", "S", "S", "S", "S", "S", "S", "S", "S", "S", "S", "S", "S", "S", "S", "S", "S", "S", "S", "S", "S", "S", "S", "S", "S", "S", "S", "S", "S", "S", "S", "S", "V", "V", "V", "V", "V", "V", "V", "V", "V", "V", "V", "V", "V", "V", "V", "V", "V", "V", "V", "S", "S", "S", "S", "S", "S", "S", "S", "S", "S", "S", "S", "S", "S", "S", "S", "S", "S", "S"], "positions_A": [[-14.76, 3.397, 25.881], [-14.76, 5.718, 24.635], [-14.756, 5.731, 22.123], [-12.75, 4.554, 20.447], [-14.764, 3.394, 19.138], [-10.728, 3.402, 25.869], [-10.732, 5.722, 24.619], [-10.73, 5.729, 22.107], [-8.723, 4.545, 20.441], [-10.743, 3.382, 19.137], [-12.741, 6.885, 25.862], [-12.745, 9.209, 24.62], [-12.742, 9.213, 22.109], [-10.735, 8.047, 20.411], [-12.768, 6.881, 19.134], [-14.753, 10.367, 25.87], [-14.757, 12.699, 24.646], [-14.758, 12.706, 22.134], [-12.752, 11.549, 20.454], [-14.768, 10.393, 19.14], [-8.719, 6.887, 25.859], [-8.717, 9.21, 24.615], [-8.717, 9.213, 22.104], [-6.696, 8.047, 20.445], [-8.709, 6.87, 19.138], [-10.729, 10.369, 25.86], [-10.734, 12.7, 24.633], [-10.724, 12.701, 22.121], [-8.701, 11.54, 20.434], [-10.732, 10.394, 19.143], [-12.741, 13.86, 25.882], [-12.747, 16.186, 24.644], [-12.744, 16.19, 22.132], [-10.733, 15.02, 20.454], [-12.748, 13.871, 19.137], [-4.69, 6.882, 25.88], [-4.689, 9.208, 24.643], [-4.686, 9.214, 22.13], [-2.675, 8.051, 20.452], [-4.682, 6.88, 19.14], [-6.709, 10.371, 25.867], [-6.706, 12.696, 24.629], [-6.7, 12.706, 22.117], [-4.681, 11.541, 20.457], [-6.68, 10.372, 19.136], [-8.716, 13.862, 25.868], [-8.718, 16.188, 24.632], [-8.712, 16.188, 22.12], [-6.701, 15.026, 20.431], [-8.716, 13.868, 19.132], [-4.691, 13.859, 25.868], [-4.688, 16.186, 24.633], [-4.691, 16.19, 22.121], [-2.685, 15.038, 20.44], [-4.69, 13.862, 19.132], [-6.701, 17.348, 25.869], [-6.701, 19.675, 24.634], [-6.705, 19.678, 22.122], [-4.696, 18.516, 20.459], [-6.702, 17.349, 19.132], [-10.813, -4.054, 15.783], [-7.672, -3.671, 15.835], [-9.553, -1.124, 15.874], [-11.443, 1.476, 15.921], [-6.377, -0.733, 15.915], [-8.275, 1.85, 15.921], [-10.169, 4.45, 15.862], [-3.162, -0.351, 15.897], [-5.088, 2.21, 15.926], [-7.017, 4.807, 15.887], [-8.926, 7.376, 15.787], [0.026, 0.025, 15.803], [-1.885, 2.561, 15.86], [-3.824, 5.143, 15.92], [-5.762, 7.734, 15.882], [-0.632, 5.482, 15.889], [-2.552, 8.087, 15.934], [-4.47, 10.664, 15.916], [-1.254, 11.046, 15.902], [-9.346, -2.915, 14.365], [-6.16, -2.561, 14.45], [-8.074, 0.021, 14.466], [-9.967, 2.59, 14.465], [-4.888, 0.363, 14.477], [-6.777, 2.95, 14.476], [-8.678, 5.523, 14.39], [-1.707, 0.722, 14.403], [-3.604, 3.302, 14.466], [-5.493, 5.886, 14.46], [-7.413, 8.459, 14.372], [-10.604, -5.867, 14.309], [-0.437, 3.679, 14.383], [-2.332, 6.254, 14.479], [-4.236, 8.819, 14.472], [-11.255, -0.343, 14.457], [-1.068, 9.188, 14.483], [-2.978, 11.741, 14.47], [-11.877, 5.14, 14.4], [-11.042, -2.164, 12.96], [-7.833, -1.8, 12.986], [-9.757, 0.751, 13.018], [-11.665, 3.29, 13.005], [-6.574, 1.114, 13.03], [-8.472, 3.66, 13.001], [-10.388, 6.224, 12.926], [-3.419, 1.477, 13.006], [-5.301, 4.044, 13.023], [-7.181, 6.609, 12.964], [-9.104, -4.75, 12.91], [-0.244, 1.847, 12.925], [-2.15, 4.429, 13.0], [-4.021, 6.99, 13.024], [-5.91, 9.57, 12.989], [-0.862, 7.36, 13.026], [-2.755, 9.918, 13.028], [-4.665, -1.455, 13.022], [-1.506, 12.84, 12.98], [-10.812, -4.039, 9.893], [-7.632, -3.672, 9.893], [-9.54, -1.102, 9.893], [-11.448, 1.469, 9.893], [-6.36, -0.734, 9.893], [-8.268, 1.836, 9.893], [-10.176, 4.406, 9.893], [-3.18, -0.367, 9.893], [-5.088, 2.203, 9.893], [-6.996, 4.773, 9.893], [-8.904, 7.344, 9.893], [0.0, 0.0, 9.893], [-1.908, 2.57, 9.893], [-3.816, 5.14, 9.893], [-5.724, 7.711, 9.893], [-0.636, 5.508, 9.893], [-2.544, 8.078, 9.893], [-4.452, 10.648, 9.893], [-1.272, 11.015, 9.893], [-9.328, -2.937, 8.449], [-6.148, -2.57, 8.449], [-8.056, 0.0, 8.449], [-9.964, 2.57, 8.449], [-4.876, 0.367, 8.449], [-6.784, 2.937, 8.449], [-8.692, 5.508, 8.449], [-1.696, 0.734, 8.449], [-3.604, 3.305, 8.449], [-5.512, 5.875, 8.449], [-7.42, 8.445, 8.449], [-10.6, -5.875, 8.449], [-0.424, 3.672, 8.449], [-2.332, 6.242, 8.449], [-4.24, 8.812, 8.449], [-11.236, -0.367, 8.449], [-1.06, 9.18, 8.449], [-2.968, 11.75, 8.449], [-11.872, 5.14, 8.449], [-11.024, -2.203, 7.0], [-7.844, -1.836, 7.0], [-9.752, 0.734, 7.0], [-11.66, 3.305, 7.0], [-6.572, 1.102, 7.0], [-8.48, 3.672, 7.0], [-10.388, 6.242, 7.0], [-3.392, 1.469, 7.0], [-5.3, 4.039, 7.0], [-7.208, 6.609, 7.0], [-9.116, -4.773, 7.0], [-0.212, 1.836, 7.0], [-2.12, 4.406, 7.0], [-4.028, 6.976, 7.0], [-5.936, 9.547, 7.0], [-0.848, 7.344, 7.0], [-2.756, 9.914, 7.0], [-4.664, -1.469, 7.0], [-1.484, 12.851, 7.0]]}, "structure_after_dft": {"cell_A": [[0.0, 13.953, 0.0], [-12.083, -6.976, 0.0], [0.0, 0.0, 32.882]], "symbols": ["Se", "In", "Se", "In", "Se", "Se", "In", "Se", "In", "Se", "Se", "In", "Se", "In", "Se", "Se", "In", "Se", "In", "Se", "Se", "In", "Se", "In", "Se", "Se", "In", "Se", "In", "Se", "Se", "In", "Se", "In", "Se", "Se", "In", "Se", "In", "Se", "Se", "In", "Se", "In", "Se", "Se", "In", "Se", "In", "Se", "Se", "In", "Se", "In", "Se", "Se", "In", "Se", "In", "Se", "S", "S", "S", "S", "S", "S", "S", "S", "S", "S", "S", "S", "S", "S", "S", "S", "S", "S", "S", "V", "V", "V", "V", "V", "V", "V", "V", "V", "V", "V", "V", "V", "V", "V", "V", "V", "V", "V", "S", "S", "S", "S", "S", "S", "S", "S", "S", "S", "S", "S", "S", "S", "S", "S", "S", "S", "S", "S", "S", "S", "S", "S", "S", "S", "S", "S", "S", "S", "S", "S", "S", "S", "S", "S", "S", "S", "V", "V", "V", "V", "V", "V", "V", "V", "V", "V", "V", "V", "V", "V", "V", "V", "V", "V", "V", "S", "S", "S", "S", "S", "S", "S", "S", "S", "S", "S", "S", "S", "S", "S", "S", "S", "S", "S"], "positions_A": [[-14.759, 3.398, 25.841], [-14.762, 5.72, 24.597], [-14.758, 5.725, 22.087], [-12.748, 4.554, 20.408], [-14.758, 3.396, 19.084], [-10.732, 3.399, 25.838], [-10.732, 5.723, 24.597], [-10.732, 5.72, 22.088], [-8.718, 4.547, 20.409], [-10.736, 3.388, 19.092], [-12.747, 6.887, 25.835], [-12.744, 9.213, 24.597], [-12.748, 9.216, 22.087], [-10.733, 8.049, 20.419], [-12.754, 6.888, 19.105], [-14.757, 10.376, 25.837], [-14.754, 12.702, 24.598], [-14.76, 12.703, 22.087], [-12.751, 11.547, 20.41], [-14.765, 10.385, 19.092], [-8.715, 6.885, 25.833], [-8.714, 9.212, 24.597], [-8.712, 9.213, 22.087], [-6.694, 8.047, 20.41], [-8.715, 6.877, 19.109], [-10.729, 10.377, 25.833], [-10.73, 12.706, 24.597], [-10.729, 12.702, 22.087], [-8.705, 11.543, 20.411], [-10.727, 10.383, 19.11], [-12.743, 13.866, 25.84], [-12.746, 16.19, 24.598], [-12.744, 16.186, 22.088], [-10.729, 15.02, 20.404], [-12.745, 13.869, 19.086], [-4.686, 6.885, 25.839], [-4.687, 9.209, 24.598], [-4.685, 9.213, 22.087], [-2.674, 8.051, 20.404], [-4.684, 6.884, 19.087], [-6.701, 10.374, 25.836], [-6.703, 12.7, 24.598], [-6.697, 12.702, 22.088], [-4.679, 11.543, 20.404], [-6.688, 10.375, 19.097], [-8.715, 13.865, 25.837], [-8.717, 16.192, 24.598], [-8.716, 16.184, 22.088], [-6.7, 15.025, 20.405], [-8.709, 13.865, 19.089], [-4.689, 13.863, 25.838], [-4.687, 16.188, 24.598], [-4.691, 16.191, 22.087], [-2.684, 15.033, 20.408], [-4.689, 13.868, 19.086], [-6.701, 17.351, 25.837], [-6.698, 19.676, 24.597], [-6.702, 19.674, 22.087], [-4.696, 18.515, 20.404], [-6.705, 17.344, 19.087], [-10.813, -4.055, 15.739], [-7.661, -3.674, 15.779], [-9.553, -1.118, 15.812], [-11.442, 1.471, 15.851], [-6.373, -0.738, 15.846], [-8.27, 1.846, 15.851], [-10.165, 4.435, 15.8], [-3.163, -0.366, 15.83], [-5.081, 2.203, 15.854], [-7.002, 4.797, 15.821], [-8.915, 7.364, 15.742], [0.022, 0.01, 15.754], [-1.888, 2.554, 15.797], [-3.817, 5.137, 15.847], [-5.749, 7.725, 15.817], [-0.632, 5.484, 15.822], [-2.548, 8.08, 15.865], [-4.465, 10.655, 15.846], [-1.255, 11.032, 15.835], [-9.347, -2.916, 14.321], [-6.16, -2.564, 14.379], [-8.072, 0.021, 14.394], [-9.961, 2.585, 14.392], [-4.886, 0.355, 14.403], [-6.768, 2.945, 14.401], [-8.668, 5.517, 14.336], [-1.704, 0.709, 14.342], [-3.598, 3.294, 14.39], [-5.483, 5.882, 14.386], [-7.406, 8.457, 14.324], [-10.6, -5.876, 14.277], [-0.438, 3.675, 14.333], [-2.331, 6.25, 14.406], [-4.232, 8.816, 14.404], [-11.255, -0.344, 14.387], [-1.066, 9.18, 14.413], [-2.978, 11.731, 14.397], [-11.873, 5.126, 14.346], [-11.04, -2.174, 12.91], [-7.834, -1.809, 12.929], [-9.755, 0.744, 12.951], [-11.664, 3.284, 12.942], [-6.571, 1.106, 12.962], [-8.469, 3.656, 12.94], [-10.385, 6.22, 12.888], [-3.414, 1.468, 12.942], [-5.298, 4.039, 12.954], [-7.181, 6.605, 12.912], [-9.104, -4.758, 12.877], [-0.237, 1.839, 12.885], [-2.143, 4.422, 12.937], [-4.017, 6.986, 12.954], [-5.91, 9.561, 12.929], [-0.86, 7.355, 12.956], [-2.753, 9.909, 12.959], [-4.662, -1.464, 12.953], [-1.5, 12.831, 12.923], [-10.812, -4.039, 9.986], [-7.632, -3.672, 9.986], [-9.54, -1.102, 9.986], [-11.448, 1.469, 9.986], [-6.36, -0.734, 9.986], [-8.268, 1.836, 9.986], [-10.176, 4.406, 9.986], [-3.18, -0.367, 9.986], [-5.088, 2.203, 9.986], [-6.996, 4.773, 9.986], [-8.904, 7.344, 9.986], [0.0, 0.0, 9.986], [-1.908, 2.57, 9.986], [-3.816, 5.14, 9.986], [-5.724, 7.711, 9.986], [-0.636, 5.508, 9.986], [-2.544, 8.078, 9.986], [-4.452, 10.648, 9.986], [-1.272, 11.015, 9.986], [-9.328, -2.937, 8.55], [-6.148, -2.57, 8.55], [-8.056, 0.0, 8.55], [-9.964, 2.57, 8.55], [-4.876, 0.367, 8.55], [-6.784, 2.937, 8.55], [-8.692, 5.508, 8.55], [-1.696, 0.734, 8.55], [-3.604, 3.305, 8.55], [-5.512, 5.875, 8.55], [-7.42, 8.445, 8.55], [-10.6, -5.875, 8.55], [-0.424, 3.672, 8.55], [-2.332, 6.242, 8.55], [-4.24, 8.812, 8.55], [-11.236, -0.367, 8.55], [-1.06, 9.18, 8.55], [-2.968, 11.75, 8.55], [-11.872, 5.14, 8.55], [-11.024, -2.203, 7.1], [-7.844, -1.836, 7.1], [-9.752, 0.734, 7.1], [-11.66, 3.305, 7.1], [-6.572, 1.102, 7.1], [-8.48, 3.672, 7.1], [-10.388, 6.242, 7.1], [-3.392, 1.469, 7.1], [-5.3, 4.039, 7.1], [-7.208, 6.609, 7.1], [-9.116, -4.773, 7.1], [-0.212, 1.836, 7.1], [-2.12, 4.406, 7.1], [-4.028, 6.976, 7.1], [-5.936, 9.547, 7.1], [-0.848, 7.344, 7.1], [-2.756, 9.914, 7.1], [-4.664, -1.469, 7.1], [-1.484, 12.851, 7.1]]}}], "notes_on_the_results": {"notes": ["in the second cell, the contact's top layer has distorted, by up to 0.09 Å, as in a charge density wave that fits this cell or by the sheet's pull, while the slab's bottom was held flat, so the barriers and the step in the vacuum level include any change that this makes in the contact", "the sheet is polar, so its ionisation energy and affinity are those of the side that faces the contact; on the free sheet's far side the vacuum level differs from that side's by −1.36 eV, in r²SCAN", "in the slab's own method the sheet's conduction edge lies at +0.07 eV from the Fermi level, so with 0.1 eV of smearing electrons enter that band and hold the Fermi level there; the electron barrier uses HSE06's edge with its spin–orbit shift, which lies at +0.13 eV from that one"]}, "run_times": ["starting structure from the learned potential PET-MAD, 2 runs (62 to 174 atoms): 36 to 59 s each on 16 vCPUs (AMD EPYC).", "r²SCAN+rVV10 relaxation in our DFT code (62 atoms): 249 s on 16 vCPUs (AMD EPYC).", "r²SCAN+rVV10 single point in our DFT code (62 atoms): 204 s on 16 vCPUs (Intel Xeon).", "r²SCAN+rVV10 single points on the whole and its two parts in our DFT code (62 atoms): 97 s on 16 vCPUs (AMD EPYC).", "r²SCAN+rVV10 relaxation in our DFT code (174 atoms): 2,231 s on 60 vCPUs (AMD EPYC).", "r²SCAN+rVV10 single point in our DFT code (174 atoms): 450 s on 60 vCPUs (AMD EPYC).", "r²SCAN+rVV10 single points on the whole and its two parts in our DFT code (174 atoms): 655 s on 60 vCPUs (AMD EPYC)."]}